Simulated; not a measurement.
{"formula": "RbPbIrBr6", "space_group": "P-31c", "property": "Bader charges", "method": {"name": "r²SCAN+rVV10, with Bader's analysis of the density", "program": "our DFT code", "known_error": "In our tests on over 100 crystals, our DFT code's and VASP's mean charges of an element differed by 0.01 e in the median, and by about 0.3 e at most, in perchlorates, where our DFT code's match a calculation with all the electrons."}, "notes": ["A Bader charge is not an oxidation state: in a salt it's usually smaller, and in an alloy it also counts how the atoms share the space.", "Our own script averages the atoms' charges, and gives any maximum of the density on a bond between two like atoms of a non-metal or metalloid to those atoms.", "The values leave out spin–orbit coupling.", "The remaining notes are on the crystal's structure and ground state.", "Without spin–orbit coupling, the gap in r²SCAN+rVV10 of a compound of Pb, Bi or Po can be far wider than the real one, as it is in PbTe and Bi₂Te₃.", "With spin–orbit coupling a gap in r²SCAN+rVV10 is usually too narrow, so it needn't be nearer the real one than the gap without."], "values": {"mean_charges_e": {"Rb": 0.85, "Pb": 1.19, "Ir": 0.73, "Br": -0.46}, "mean_basin_volumes_Å3": {"Rb": 29.1, "Pb": 26.6, "Ir": 16.5, "Br": 39.0}}, "structure": {"cell": {"a": 7.361, "c": 13.434}, "sites": [["Rb", "2b", 0, 0, 0], ["Pb", "2c", "1/3", "2/3", 0.25], ["Ir", "2d", "2/3", "1/3", 0.25], ["Br", "12i", 0.0547, 0.3984, 0.6397]], "relaxed_in": "r²SCAN+rVV10", "starting_structure": "a calculated one from the Alexandria database"}, "ground_state": {"method": "r²SCAN+rVV10", "program": "our DFT code", "energy_above_hull_meV_per_atom": 88, "magnetic_order": "none"}, "notes_on_the_results": {"notes": ["The basins leave out 3% of the cell, where the density is under 0.001 electrons per bohr³."]}, "run_times": {"this_property": ["Our DFT code, r²SCAN+rVV10 single point with Bader charges (18 atoms, 75 k-points): 13 s on 16 vCPUs (Intel Xeon)."]}}